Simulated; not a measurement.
{"material": "amorphous SiO₂/largely crystalline HfO₂ with an oxide layer of 50% Tm and 50% Zr", "family": "dipole layers between amorphous silica and largely crystalline hafnia", "design": {"dopant": "Tm", "codopant": "Zr", "share": 50}, "added_cations_1e14_per_cm2": {"Tm": 3.63, "Zr": 3.63}, "method": "Learned potentials made this structure. NEP89 quenched the two films, and PET-MAD relaxed them, and then, with every mass set to 25 u, melted the middle of the stack at 5000 K, held it at 3200 K for 4.5 ps, cooled it to 1400 K in 9 ps and then to 100 K, and relaxed it. r²SCAN in our DFT code at 500 eV (PAW, Γ point, dipole correction) then relaxed it for up to 12 steps, towards 0.12 eV/Å. Atoms tagged 0 stayed where the potentials put them, and those tagged 2 moved as one body. The undoped stacks' and crystalline oxides' values were calculated beforehand in our DFT code, with the same PAW files. A threshold shift is the vacuum step of a blank, which is the same stack with a layer of HfO₂, less this stack's. The learned potential is poor for open 4f shells, so it melted Lu in place of Tm, and only the DFT relaxation tells the two apart. There Tm is trivalent, with its 4f electrons held in the core, so their levels are left out of the gap.", "check_against_measurements": "This method missed its check: for six elements, differences between mean shifts were 0.32 V off, where 0.25 was allowed and predicting no change gives 0.44. That supports a large change's direction, and not its size. The other quantities are unchecked. No measured shift was compared for Tm. No measured shift was compared for Zr.", "limits": "There is no silicon channel, gate metal or fixed charge, and the layer was put at the interface by hand. The potentials have no explicit long-range electrostatics. PET-MAD's energies favour large dipoles more than r²SCAN's do, so it probably exaggerates differences between layers. The slab's free faces can set its gap. The melt's height is fixed by an assumed volume for each oxide, which the added thickness mostly repeats.", "note": "This is one small glass. Its step scatters from glass to glass by 0.6 to 1.2 V, depending on the layer, so only the mean of many is a prediction. A state's shares are as our DFT code divides it among the atoms, and another division would give other shares.", "caution": "Some of these results are doubtful; see the notes after them.", "zero_of_the_shifts": "The blank only adds HfO₂ to HfO₂, which should shift nothing, yet its vacuum step lies 0.26 ± 0.05 V from that of the stack with no layer, for an unknown cause. So the zero of these shifts is unsure by about that much, and those from the blank were mostly more negative than the measured ones. This layer's mean shift is negative from the blank and positive from the stack with no layer, so the calculation doesn't show which way it moves a threshold.", "threshold_shift_of_all_cells_V": {"mean": -0.135, "standard_error": 0.071, "cells": 128, "mean_from_the_stack_with_no_layer": 0.13}, "r2SCAN": {"vacuum_step_hafnia_less_silica_eV": -2.322, "slab_gap_eV": 3.815, "highest_filled_state_shares": {"O": 0.95, "Si": 0.04, "Hf": 0.0, "Tm": 0.01, "Zr": 0.0}, "lowest_empty_state_shares": {"O": 0.39, "Si": 0.0, "Hf": 0.59, "Tm": 0.0, "Zr": 0.01}, "threshold_shift_V": 1.575, "largest_force_left_eV_per_angstrom": 0.109, "dopants": {"Tm": {"effective_coordination_number": 4.61, "oxygen_bond_angstrom": 2.159, "share_of_its_oxygens_on_Si": 0.61, "share_of_its_oxygens_on_Hf": 0.39}, "Zr": {"effective_coordination_number": 5.75, "oxygen_bond_angstrom": 2.105, "share_of_its_oxygens_on_Si": 0.15, "share_of_its_oxygens_on_Hf": 0.75}}, "Si_O_Si_bridges": 42, "oxygens_on_one_Si": 12, "O_O_bonds": 0}, "structure_from_the_learned_potentials": {"cell_angstrom": [10.5, 10.5, 29.0], "elements": "O Si Si O Si Si O O O O O O O O Si Si O Si O O Si O Si O O O O O O O O O Si Si Si Si O Si O O O O O O O O O Si Si Si O O Si O Si Si Si O O Si O Si O O O O O O O O Si O O O O Hf O Hf Hf O O Hf O O Hf O O O O O O O O O Hf O O O O Hf Hf O Hf Hf Hf O O Hf O Hf O O Hf Hf Hf O Hf O Hf Hf O Hf O O O O O O O O O O O O Hf O O Hf O O Hf Hf O O O O Tm Zr O Zr O Zr O Tm O O Zr O O O Tm O O Tm O O", "tags": "0011110101001001111010101000011110000011100111111000010001011110000010012121122121112112222211121212122112222122222112121111111221211112222112121111111111111111111111", "positions_angstrom": [[3.792, 8.636, 7.602], [7.759, 6.128, 5.869], [9.791, 1.185, 9.43], [6.066, 9.662, 15.141], [0.04, 8.738, 8.934], [3.157, 1.27, 9.016], [2.529, 9.743, 5.673], [4.089, 5.278, 9.835], [0.84, 8.974, 7.476], [9.639, 7.356, 8.95], [9.82, 1.981, 8.005], [0.315, 0.647, 5.985], [1.065, 8.551, 10.186], [5.934, 2.507, 5.579], [5.158, 8.145, 8.343], [3.344, 10.398, 13.061], [7.101, 4.96, 13.806], [4.86, 10.022, 10.62], [2.209, 9.442, 12.444], [5.305, 6.587, 7.961], [7.852, 3.462, 10.101], [7.894, 6.068, 7.48], [3.629, 5.643, 11.346], [7.062, 10.428, 5.533], [6.408, 3.092, 9.469], [6.581, 5.103, 5.421], [7.075, 1.338, 7.731], [5.059, 8.904, 5.296], [7.426, 7.683, 5.46], [5.148, 8.558, 9.922], [2.771, 4.454, 12.072], [6.078, 0.527, 10.211], [6.914, 8.295, 15.122], [0.003, 4.905, 6.008], [1.467, 10.311, 6.758], [2.9, 5.617, 5.802], [6.392, 8.9, 7.601], [5.436, 4.038, 5.886], [4.737, 10.02, 12.268], [2.85, 2.588, 9.835], [6.691, 7.355, 16.465], [0.161, 3.307, 5.855], [8.515, 2.015, 5.682], [4.971, 5.656, 12.362], [0.493, 1.341, 10.446], [8.583, 2.021, 10.17], [2.875, 7.066, 11.408], [7.158, 3.509, 13.05], [6.066, 1.591, 8.954], [7.073, 1.446, 6.112], [10.377, 5.223, 7.607], [4.625, 1.343, 8.31], [3.629, 8.592, 5.966], [8.714, 4.73, 9.538], [6.535, 8.962, 5.962], [9.963, 1.967, 6.385], [4.356, 5.309, 8.226], [0.543, 7.482, 12.638], [9.2, 5.596, 5.287], [1.628, 8.123, 11.653], [3.412, 0.03, 10.091], [5.834, 5.977, 13.725], [9.597, 10.066, 9.142], [1.372, 5.433, 5.334], [4.016, 4.548, 5.215], [2.956, 5.472, 7.428], [5.168, 4.098, 7.502], [2.117, 0.875, 7.832], [7.463, 3.962, 11.568], [3.246, 7.139, 5.394], [9.157, 5.873, 8.46], [2.948, 1.509, 12.947], [4.303, 7.412, 23.785], [9.562, 3.407, 18.305], [0.805, 10.226, 23.74], [5.93, 0.064, 19.702], [2.786, 9.234, 17.962], [0.805, 3.606, 22.25], [4.305, 8.858, 22.263], [6.274, 2.714, 18.469], [6.057, 5.021, 21.768], [1.355, 7.783, 18.174], [7.81, 3.893, 20.204], [5.882, 9.449, 18.032], [4.304, 3.605, 22.252], [2.961, 6.472, 18.164], [0.89, 8.943, 19.908], [6.057, 10.271, 21.778], [0.804, 4.972, 23.725], [7.802, 10.225, 23.739], [7.807, 4.972, 23.725], [2.555, 5.02, 21.769], [9.917, 5.302, 14.858], [8.548, 8.54, 15.035], [2.452, 5.023, 19.592], [7.802, 2.168, 23.781], [4.288, 1.207, 19.266], [7.802, 7.412, 23.784], [2.447, 3.676, 18.163], [6.054, 6.268, 23.355], [9.611, 10.214, 19.636], [4.302, 2.166, 23.783], [0.805, 8.859, 22.265], [8.085, 2.086, 17.806], [6.076, 4.617, 19.398], [2.555, 2.491, 21.968], [9.555, 7.745, 21.973], [7.804, 8.859, 22.264], [9.553, 10.272, 21.783], [7.322, 7.847, 18.486], [6.054, 7.745, 21.972], [2.554, 10.272, 21.781], [9.554, 6.266, 23.355], [9.553, 1.024, 23.364], [2.554, 6.267, 23.355], [0.665, 6.183, 19.265], [9.539, 4.909, 19.662], [0.804, 2.168, 23.78], [0.888, 2.368, 18.302], [6.054, 1.02, 23.362], [7.884, 0.846, 19.503], [9.65, 9.827, 16.37], [0.449, 2.637, 16.269], [4.327, 9.301, 20.238], [0.848, 3.772, 20.121], [4.029, 7.958, 15.973], [2.443, 1.21, 17.398], [9.553, 2.493, 21.97], [4.308, 10.224, 23.737], [7.666, 8.941, 20.159], [4.305, 4.971, 23.725], [3.293, 2.949, 15.553], [4.279, 4.102, 20.114], [8.218, 6.106, 18.834], [4.297, 9.802, 16.487], [9.555, 5.02, 21.768], [6.052, 2.492, 21.969], [7.803, 3.607, 22.251], [2.555, 7.746, 21.973], [5.694, 6.596, 18.81], [4.737, 6.419, 16.956], [2.554, 1.022, 23.363], [9.987, 0.759, 17.887], [0.804, 7.412, 23.784], [9.234, 8.778, 18.156], [8.003, 0.457, 16.449], [3.947, 3.752, 13.793], [1.777, 1.573, 15.076], [5.176, 1.245, 16.398], [2.683, 10.445, 19.598], [4.8, 5.524, 14.911], [9.669, 3.42, 14.911], [3.324, 10.37, 14.716], [6.752, 1.299, 14.973], [5.771, 2.731, 13.446], [0.915, 1.022, 19.853], [4.21, 2.596, 17.532], [6.432, 7.457, 13.816], [8.299, 2.492, 13.576], [4.976, 4.51, 17.504], [1.665, 2.562, 11.557], [0.525, 8.02, 16.383], [0.747, 2.727, 13.712], [10.284, 7.247, 14.51], [7.895, 2.979, 16.031], [0.408, 0.076, 15.116]]}, "structure_after_r2SCAN": {"cell_angstrom": [10.5, 10.5, 29.0], "elements": "O Si Si O Si Si O O O O O O O O Si Si O Si O O Si O Si O O O O O O O O O Si Si Si Si O Si O O O O O O O O O Si Si Si O O Si O Si Si Si O O Si O Si O O O O O O O O Si O O O O Hf O Hf Hf O O Hf O O Hf O O O O O O O O O Hf O O O O Hf Hf O Hf Hf Hf O O Hf O Hf O O Hf Hf Hf O Hf O Hf Hf O Hf O O O O O O O O O O O O Hf O O Hf O O Hf Hf O O O O Tm Zr O Zr O Zr O Tm O O Zr O O O Tm O O Tm O O", "tags": "0011110101001001111010101000011110000011100111111000010001011110000010012121122121112112222211121212122112222122222112121111111221211112222112121111111111111111111111", "positions_angstrom": [[3.792, 8.636, 7.602], [7.759, 6.128, 5.869], [9.774, 1.156, 9.41], [6.104, 9.56, 15.041], [0.037, 8.732, 8.916], [3.162, 1.254, 9.01], [2.529, 9.743, 5.673], [4.109, 5.212, 9.82], [0.84, 8.974, 7.476], [9.649, 7.345, 8.964], [9.82, 1.981, 8.005], [0.315, 0.647, 5.985], [1.091, 8.57, 10.143], [5.934, 2.507, 5.579], [5.158, 8.145, 8.343], [3.373, 10.337, 13.005], [7.114, 4.873, 13.8], [4.885, 10.004, 10.596], [2.247, 9.358, 12.415], [5.305, 6.587, 7.961], [7.855, 3.451, 10.078], [7.894, 6.068, 7.48], [3.646, 5.6, 11.31], [7.062, 10.428, 5.533], [6.399, 3.08, 9.483], [6.581, 5.103, 5.421], [7.075, 1.338, 7.731], [5.059, 8.904, 5.296], [7.426, 7.683, 5.46], [5.162, 8.537, 9.922], [2.766, 4.436, 12.041], [6.1, 0.51, 10.194], [6.952, 8.198, 15.007], [0.003, 4.905, 6.008], [1.467, 10.311, 6.758], [2.9, 5.617, 5.802], [6.392, 8.9, 7.601], [5.436, 4.038, 5.886], [4.779, 9.99, 12.243], [2.84, 2.573, 9.823], [6.749, 7.24, 16.337], [0.161, 3.307, 5.855], [8.515, 2.015, 5.682], [4.998, 5.579, 12.298], [0.491, 1.28, 10.413], [8.589, 2.013, 10.165], [2.924, 7.037, 11.323], [7.192, 3.447, 13.001], [6.065, 1.585, 8.948], [7.073, 1.446, 6.112], [10.377, 5.223, 7.607], [4.625, 1.343, 8.31], [3.629, 8.592, 5.966], [8.708, 4.72, 9.516], [6.535, 8.962, 5.962], [9.963, 1.967, 6.385], [4.356, 5.309, 8.226], [0.592, 7.366, 12.513], [9.2, 5.596, 5.287], [1.67, 8.074, 11.572], [3.433, 0.021, 10.089], [5.854, 5.89, 13.658], [9.566, 10.043, 9.123], [1.372, 5.433, 5.334], [4.016, 4.548, 5.215], [2.956, 5.472, 7.428], [5.168, 4.098, 7.502], [2.117, 0.875, 7.832], [7.503, 3.974, 11.548], [3.246, 7.139, 5.394], [9.157, 5.873, 8.46], [2.959, 1.443, 12.9], [4.363, 7.249, 23.652], [9.614, 3.261, 18.199], [0.865, 10.063, 23.607], [5.976, -0.086, 19.577], [2.818, 9.086, 17.848], [0.865, 3.443, 22.117], [4.365, 8.695, 22.13], [6.318, 2.584, 18.361], [6.117, 4.858, 21.636], [1.388, 7.639, 18.044], [7.866, 3.736, 20.079], [5.94, 9.31, 17.911], [4.364, 3.442, 22.12], [2.994, 6.328, 18.03], [0.941, 8.78, 19.782], [6.116, 10.108, 21.646], [0.864, 4.809, 23.592], [7.862, 10.062, 23.607], [7.867, 4.81, 23.592], [2.615, 4.857, 21.636], [9.971, 5.21, 14.806], [8.576, 8.474, 14.918], [2.503, 4.879, 19.455], [7.862, 2.005, 23.648], [4.344, 1.051, 19.154], [7.862, 7.25, 23.651], [2.498, 3.536, 18.045], [6.113, 6.105, 23.222], [9.653, 10.054, 19.508], [4.362, 2.003, 23.65], [0.865, 8.697, 22.133], [8.127, 1.956, 17.699], [6.142, 4.504, 19.271], [2.615, 2.328, 21.835], [9.615, 7.582, 21.841], [7.864, 8.696, 22.131], [9.613, 10.109, 21.651], [7.377, 7.7, 18.349], [6.113, 7.582, 21.84], [2.614, 10.109, 21.648], [9.614, 6.104, 23.222], [9.613, 0.861, 23.232], [2.614, 6.104, 23.222], [0.705, 6.024, 19.115], [9.584, 4.763, 19.53], [0.864, 2.005, 23.647], [0.943, 2.222, 18.205], [6.114, 0.858, 23.229], [7.932, 0.69, 19.384], [9.705, 9.732, 16.252], [0.494, 2.523, 16.198], [4.381, 9.146, 20.108], [0.905, 3.625, 19.998], [4.094, 7.859, 15.876], [2.499, 1.063, 17.301], [9.613, 2.33, 21.837], [4.368, 10.061, 23.604], [7.728, 8.77, 20.034], [4.365, 4.808, 23.593], [3.349, 2.836, 15.484], [4.339, 3.961, 19.977], [8.237, 5.935, 18.699], [4.336, 9.699, 16.398], [9.615, 4.857, 21.635], [6.112, 2.329, 21.836], [7.863, 3.444, 22.118], [2.615, 7.583, 21.84], [5.738, 6.484, 18.698], [4.777, 6.306, 16.847], [2.614, 0.86, 23.23], [10.045, 0.616, 17.782], [0.864, 7.249, 23.651], [9.28, 8.637, 18.02], [8.053, 0.353, 16.334], [3.961, 3.652, 13.708], [1.825, 1.473, 15.009], [5.237, 1.128, 16.303], [2.729, 10.292, 19.477], [4.809, 5.438, 14.832], [9.708, 3.328, 14.854], [3.362, 10.294, 14.653], [6.785, 1.177, 14.847], [5.808, 2.65, 13.36], [0.964, 0.866, 19.752], [4.275, 2.48, 17.435], [6.462, 7.368, 13.702], [8.343, 2.428, 13.498], [5.044, 4.393, 17.39], [1.63, 2.538, 11.522], [0.568, 7.923, 16.258], [0.792, 2.673, 13.667], [10.296, 7.158, 14.384], [7.93, 2.874, 15.95], [0.461, -0.022, 14.996]]}, "notes_on_the_results": {"known_limit": "Where our DFT code holds a lanthanide's 4f shell in the core, it uses pslibrary's PAW files with an added f projector. That projector was set by agreement with VASP, so a repeat in VASP isn't wholly independent. "}, "run_times": ["melt and quench of 2 cells with the learned potential PET-MAD, 64 runs (166 atoms): 2,627 to 6,850 s each on 4 vCPUs (AMD EPYC, Intel Xeon).", "r²SCAN relaxation in our DFT code, 128 runs (166 atoms): 137 to 1,995 s each on 16 vCPUs (AMD EPYC, Intel Xeon).", "HSE06 single point in our DFT code, 4 runs (166 atoms): 693 to 1,357 s each on 16 vCPUs (AMD EPYC, Intel Xeon)."]}